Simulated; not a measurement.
{"material": "amorphous Ga₀.₇Ta₀.₃O₁.₅₄N₀.₁₇ on SiGe", "family": "amorphous insulators on silicon, germanium and other cubic channels", "design": {"channel": "SiGe", "host": "Ga", "guest": "Ta", "share": 0.3, "nitrogen": 0.1}, "what": "one periodic stack of amorphous Ga₀.₇Ta₀.₃O₁.₅₄N₀.₁₇ and SiGe(001), with two interfaces", "formula": "Ga35Ta15Ge44N10O91Si44", "method": "A stack is periodic, with two abrupt interfaces on SiGe(001), and has no native oxide, interlayer, hydrogen or fixed charge. The insulator has just enough extra anions to take the electrons of the faces' cut bonds. The channel is an unstrained, ordered cell of eight atoms, and not a random alloy. The insulator was melted and quenched between the faces by the learned potential PET-MAD, with every mass set to 25 u, under restraints that keep the channel whole, its back bonds free of anions, the anions apart and the film unpolarised. Then r²SCAN relaxed it for up to about eight steps at one k-point, with the channel's inner planes held, and lined up the two sides by the potentials at their atoms. The insulator's edges are medians over 6 cells of the glass alone, which PET-MAD quenched and r²SCAN relaxed. They are from PBE0 with 1/ε∞ of exact exchange, in one snapshot of PET-MAD's zero-point and 300 K vibrations. The channel's edges are HSE06's at r²SCAN's lattice, with the valence edge raised as spin–orbit coupling raises r²SCAN's. The code is our DFT code, but for the channel's lattice and spin–orbit shift and the glass's ε∞, which are VASP's.", "check_against_measurements": {"summary": "This method failed its check, against internal photoemission from one group on 12 channels and photoemission from seven groups on silicon. Between channels, a change in the insulator's conduction edge over the channel's valence edge was 0.68 eV off (root mean square), where 0.5 was allowed and predicting no change gives 0.70. A change of insulator was 0.69 eV off for electrons, against 0.64, and 0.87 for holes, against 0.92. Without silica, both were about twice as far off as predicting no change. Against internal photoemission, the conduction edges of insulators other than silica lay 0.5 eV too low on silicon, on average, and 0.5 eV too high on germanium. Barriers for holes were 0.7 eV too high on average, and Al₂O₃'s and HfO₂'s on silicon 0.9 to 2.3 eV too high. Nine of the alloy channels weren't compared, SiGe among them. The channel's gap, which the barrier for electrons subtracts, is unchecked, as are the density, the permittivity and the bonds.", "properties": {}}, "caveats": ["The potential feels no long-range field, and it sets where the ions near the interface end up, and so the interface's dipole. Melting eight pairs again in r²SCAN moved their mean barriers by up to 0.7 eV, and the standard errors leave that out.", "A stack has a gap if r²SCAN gives it over 0.3 eV at its one k-point. The others are averaged in, and the mean is unsound if they are the majority.", "By our own rule, a cell is partly crystallised if its cations' strongest Bragg peak is over half a perfect crystal's. Glassy ones have 0.15 to 0.4 of it, and some lie between.", "The hybrid's gaps of these glasses can miss those of real films by about 2 eV either way. Silica's is 9.9 eV against a measured 8.9 (Afanas'ev and Stesmans, 2000)."], "this_stack": {"electron_barrier_ev": 0.154, "hole_barrier_ev": 3.939, "r2scan_gap_at_one_k_point_ev": 0.247}, "mean_of_all_stacks": {"electron_barrier_ev": 0.481, "hole_barrier_ev": 3.615, "percent_with_a_gap": 60.0}, "partly_crystallised": false, "strongest_bragg_peak_of_the_cations": 0.203, "mean_atom_of_the_channel_faces": {"bonds_to_insulator_anions": 2.062, "bonds_to_insulator_cations": 0.0, "bonds_along_the_face": 0.0, "share_with_under_four_bonds": 0.062}, "largest_force_left_ev_angstrom": 0.12, "quench_ps": 14.7, "structure_from_learned_potential": {"lattice_angstrom": [[11.106, 0.0, 0.0], [0.0, 11.106, 0.0], [0.0, 0.0, 32.768]], "sites_fractional": [["Si", 0.0056, 0.9397, 0.4457], ["Ge", 0.2623, 0.2538, 0.4262], ["Si", 0.9808, 0.4671, 0.4261], ["Ge", 0.2816, 0.7798, 0.415], ["Si", 0.51, 0.9671, 0.4288], ["Ge", 0.7864, 0.2664, 0.4185], ["Si", 0.4892, 0.4542, 0.4294], ["Ge", 0.7467, 0.7387, 0.4108], ["Si", 0.1205, 0.3703, 0.3826], ["Ge", 0.3948, 0.1151, 0.3866], ["Si", 0.1136, 0.8864, 0.3831], ["Ge", 0.3966, 0.6146, 0.3845], ["Si", 0.6266, 0.3691, 0.3816], ["Ge", 0.9042, 0.1111, 0.3827], ["Si", 0.6239, 0.8775, 0.3763], ["Ge", 0.8933, 0.6133, 0.3796], ["Si", 0.0044, 0.2481, 0.3385], ["Ge", 0.2492, 0.007, 0.3416], ["Si", 0.0068, 0.7527, 0.339], ["Ge", 0.2503, 0.5014, 0.3418], ["Si", 0.5032, 0.2474, 0.3401], ["Ge", 0.7562, 0.0091, 0.3393], ["Si", 0.5028, 0.7459, 0.3381], ["Ge", 0.7449, 0.5006, 0.3392], ["Si", 0.1223, 0.125, 0.2966], ["Ge", 0.3778, 0.375, 0.2966], ["Si", 0.1223, 0.625, 0.2966], ["Ge", 0.3778, 0.875, 0.2966], ["Si", 0.6223, 0.125, 0.2966], ["Ge", 0.8778, 0.375, 0.2966], ["Si", 0.6223, 0.625, 0.2966], ["Ge", 0.8778, 0.875, 0.2966], ["Si", 0.0027, 0.0, 0.2542], ["Ge", 0.2472, 0.25, 0.2542], ["Si", 0.0027, 0.5, 0.2542], ["Ge", 0.2472, 0.75, 0.2542], ["Si", 0.5027, 0.0, 0.2542], ["Ge", 0.7472, 0.25, 0.2542], ["Si", 0.5027, 0.5, 0.2542], ["Ge", 0.7472, 0.75, 0.2542], ["Si", 0.1223, 0.375, 0.2118], ["Ge", 0.3778, 0.125, 0.2118], ["Si", 0.1223, 0.875, 0.2118], ["Ge", 0.3778, 0.625, 0.2118], ["Si", 0.6223, 0.375, 0.2118], ["Ge", 0.8778, 0.125, 0.2118], ["Si", 0.6223, 0.875, 0.2118], ["Ge", 0.8778, 0.625, 0.2118], ["Si", 0.0027, 0.25, 0.1695], ["Ge", 0.2472, 0.0, 0.1695], ["Si", 0.0027, 0.75, 0.1695], ["Ge", 0.2472, 0.5, 0.1695], ["Si", 0.5027, 0.25, 0.1695], ["Ge", 0.7472, 0.0, 0.1695], ["Si", 0.5027, 0.75, 0.1695], ["Ge", 0.7472, 0.5, 0.1695], ["Si", 0.1223, 0.125, 0.1271], ["Ge", 0.3778, 0.375, 0.1271], ["Si", 0.1223, 0.625, 0.1271], ["Ge", 0.3778, 0.875, 0.1271], ["Si", 0.6223, 0.125, 0.1271], ["Ge", 0.8778, 0.375, 0.1271], ["Si", 0.6223, 0.625, 0.1271], ["Ge", 0.8778, 0.875, 0.1271], ["Si", 0.0047, 0.0029, 0.0854], ["Ge", 0.241, 0.2545, 0.0857], ["Si", 0.9988, 0.507, 0.0826], ["Ge", 0.2459, 0.7488, 0.0833], ["Si", 0.4988, 0.0079, 0.0867], ["Ge", 0.7503, 0.2456, 0.0836], ["Si", 0.5057, 0.5009, 0.0822], ["Ge", 0.7436, 0.7508, 0.0829], ["Si", 0.1185, 0.3762, 0.0423], ["Ge", 0.373, 0.1295, 0.0455], ["Si", 0.1117, 0.8736, 0.0418], ["Ge", 0.3913, 0.642, 0.0399], ["Si", 0.615, 0.3581, 0.0395], ["Ge", 0.9055, 0.1422, 0.0418], ["Si", 0.617, 0.8887, 0.0449], ["Ge", 0.8744, 0.6366, 0.0358], ["Si", 0.0033, 0.2791, 0.9853], ["Ge", 0.2653, 0.9813, 0.0054], ["Si", 0.9627, 0.8028, 0.9942], ["Ge", 0.2584, 0.5035, 0.0048], ["Si", 0.4474, 0.2695, 0.9963], ["Ge", 0.7611, 0.0119, 0.0091], ["Si", 0.4888, 0.7968, 0.9967], ["Ge", 0.771, 0.4594, 0.0011], ["Ga", 0.4752, 0.5283, 0.6112], ["Ga", 0.2001, 0.9487, 0.5453], ["O", 0.7771, 0.9889, 0.7366], ["Ga", 0.8064, 0.8391, 0.7562], ["O", 0.2882, 0.3547, 0.8989], ["O", 0.2818, 0.3242, 0.5596], ["O", 0.4268, 0.9344, 0.6525], ["O", 0.7492, 0.7181, 0.7266], ["Ga", 0.8887, 0.3491, 0.5584], ["Ga", 0.7159, 0.8619, 0.5785], ["Ga", 0.5865, 0.6307, 0.8531], ["O", 0.9932, 0.7065, 0.8548], ["O", 0.391, 0.3902, 0.634], ["O", 0.2388, 0.2822, 0.82], ["O", 0.033, 0.1129, 0.8004], ["O", 0.3481, 0.9994, 0.522], ["N", 0.8799, 0.3733, 0.443], ["O", 0.0375, 0.3356, 0.531], ["Ga", 0.6363, 0.2276, 0.8358], ["Ta", 0.326, 0.1819, 0.5315], ["Ta", 0.0561, 0.5529, 0.8172], ["O", 0.2218, 0.3486, 0.7071], ["Ta", 0.7252, 0.1511, 0.5989], ["Ta", 0.1372, 0.4552, 0.9165], ["O", 0.584, 0.1617, 0.6464], ["N", 0.5346, 0.4793, 0.4785], ["Ta", 0.1141, 0.6649, 0.4967], ["Ga", 0.7117, 0.318, 0.7476], ["O", 0.1229, 0.928, 0.8399], ["Ta", 0.7505, 0.2322, 0.9369], ["Ga", 0.1041, 0.8097, 0.738], ["Ga", 0.3703, 0.9277, 0.7485], ["O", 0.0218, 0.7208, 0.6122], ["Ta", 0.3699, 0.3947, 0.8487], ["Ga", 0.4364, 0.9626, 0.5971], ["N", 0.608, 0.5513, 0.644], ["O", 0.3981, 0.127, 0.5875], ["O", 0.2277, 0.7345, 0.4635], ["Ga", 0.4869, 0.8872, 0.51], ["O", 0.7277, 0.5403, 0.8617], ["O", 0.9748, 0.8983, 0.7612], ["Ta", 0.2497, 0.1911, 0.9276], ["Ga", 0.5025, 0.1152, 0.6936], ["O", 0.9092, 0.2082, 0.9507], ["O", 0.6862, 0.3601, 0.8032], ["Ga", 0.763, 0.5704, 0.6266], ["Ga", 0.6847, 0.8093, 0.9219], ["O", 0.1526, 0.7902, 0.5421], ["O", 0.2286, 0.1759, 0.7557], ["O", 0.1604, 0.5466, 0.6387], ["O", 0.3412, 0.1322, 0.6804], ["O", 0.3686, 0.3725, 0.4327], ["O", 0.7768, 0.7129, 0.5929], ["O", 0.3753, 0.3942, 0.9939], ["Ga", 0.174, 0.4306, 0.5376], ["O", 0.7857, 0.8972, 0.5287], ["O", 0.683, 0.1156, 0.9722], ["O", 0.3502, 0.7053, 0.8235], ["Ga", 0.9652, 0.6999, 0.91], ["O", 0.9361, 0.6702, 0.5196], ["O", 0.0083, 0.8022, 0.4677], ["O", 0.4017, 0.767, 0.7474], ["O", 0.8701, 0.4938, 0.5889], ["O", 0.8804, 0.5636, 0.6686], ["O", 0.1139, 0.579, 0.5582], ["Ta", 0.2555, 0.9295, 0.6603], ["Ga", 0.7, 0.9273, 0.8489], ["N", 0.2064, 0.5496, 0.9542], ["Ta", 0.5871, 0.3722, 0.5251], ["O", 0.4297, 0.7392, 0.5153], ["O", 0.4678, 0.5205, 0.8657], ["O", 0.8561, 0.9538, 0.4544], ["O", 0.8013, 0.6866, 0.9244], ["O", 0.7001, 0.1843, 0.457], ["Ga", 0.8589, 0.5957, 0.7254], ["O", 0.972, 0.5271, 0.9155], ["O", 0.2276, 0.2247, 0.4826], ["O", 0.9242, 0.3995, 0.9963], ["O", 0.508, 0.4996, 0.556], ["O", 0.7303, 0.4647, 0.724], ["N", 0.1421, 0.1063, 0.5547], ["Ta", 0.1906, 0.1093, 0.8154], ["N", 0.1169, 0.2957, 0.947], ["O", 0.392, 0.8811, 0.4363], ["O", 0.587, 0.2149, 0.7331], ["O", 0.6092, 0.7858, 0.8691], ["O", 0.3768, 0.883, 0.9833], ["O", 0.2604, 0.5377, 0.5045], ["Ga", 0.0626, 0.1612, 0.6039], ["O", 0.0224, 0.6861, 0.7134], ["N", 0.2207, 0.9238, 0.7181], ["O", 0.5522, 0.8944, 0.5664], ["O", 0.5843, 0.6306, 0.7966], ["Ga", 0.426, 0.5829, 0.5081], ["N", 0.7288, 0.4058, 0.9469], ["O", 0.2778, 0.8856, 0.5941], ["O", 0.5133, 0.0007, 0.7348], ["O", 0.122, 0.4736, 0.7737], ["Ta", 0.1752, 0.1746, 0.6964], ["O", 0.0201, 0.1378, 0.7127], ["Ta", 0.7514, 0.0598, 0.4923], ["O", 0.7265, 0.2206, 0.8816], ["O", 0.7453, 0.991, 0.6134], ["O", 0.4801, 0.2715, 0.8456], ["Ga", 0.057, 0.1646, 0.5064], ["O", 0.7285, 0.72, 0.4629], ["O", 0.7517, 0.3707, 0.526], ["Ga", 0.6001, 0.5401, 0.699], ["Ga", 0.2317, 0.406, 0.6527], ["Ga", 0.928, 0.6441, 0.5732], ["Ga", 0.0324, 0.633, 0.6609], ["O", 0.0336, 0.7762, 0.952], ["Ga", 0.7982, 0.5201, 0.9123], ["Ga", 0.2366, 0.3546, 0.766], ["O", 0.8943, 0.1421, 0.5056], ["O", 0.4633, 0.5403, 0.7263], ["Ta", 0.4298, 0.6261, 0.7764], ["O", 0.8164, 0.86, 0.8145], ["O", 0.0887, 0.0303, 0.4714], ["Ga", 0.4702, 0.2524, 0.6164], ["O", 0.6879, 0.1137, 0.5449], ["O", 0.1385, 0.2683, 0.6424], ["N", 0.8892, 0.2128, 0.5972], ["O", 0.7422, 0.9517, 0.9015], ["O", 0.4772, 0.2395, 0.5136], ["O", 0.1204, 0.7338, 0.7906], ["Ga", 0.989, 0.8443, 0.8201], ["O", 0.1747, 0.5167, 0.8584], ["O", 0.891, 0.5741, 0.7814], ["Ga", 0.8496, 0.7885, 0.4923], ["O", 0.2025, 0.7686, 0.6533], ["O", 0.4125, 0.2051, 0.9517], ["O", 0.3512, 0.6326, 0.5978], ["O", 0.8069, 0.1946, 0.7647], ["O", 0.2111, 0.059, 0.9609], ["O", 0.2238, 0.1232, 0.8754], ["O", 0.848, 0.892, 0.9838], ["O", 0.3091, 0.9744, 0.7999], ["O", 0.3567, 0.4603, 0.7918], ["Ta", 0.2029, 0.7049, 0.5964], ["Ga", 0.2429, 0.8243, 0.8216], ["Ga", 0.656, 0.0767, 0.7599], ["N", 0.5842, 0.9751, 0.4741], ["Ga", 0.926, 0.0807, 0.7541], ["O", 0.6414, 0.064, 0.8174], ["O", 0.5726, 0.7601, 0.9587], ["O", 0.6029, 0.2979, 0.585], ["Ga", 0.8021, 0.4734, 0.8167], ["O", 0.0528, 0.5463, 0.4608], ["O", 0.9513, 0.4369, 0.8388], ["O", 0.1359, 0.0471, 0.6454]]}, "structure_after_r2scan": {"lattice_angstrom": [[11.106, 0.0, 0.0], [0.0, 11.106, 0.0], [0.0, 0.0, 32.768]], "sites_fractional": [["Si", 0.0118, 0.9145, 0.4472], ["Ge", 0.2611, 0.2519, 0.4243], ["Si", 0.9804, 0.4569, 0.426], ["Ge", 0.2833, 0.7708, 0.4172], ["Si", 0.5083, 0.9611, 0.4278], ["Ge", 0.7912, 0.2588, 0.4167], ["Si", 0.4868, 0.4474, 0.4294], ["Ge", 0.7447, 0.7334, 0.4099], ["Si", 0.1198, 0.3658, 0.3818], ["Ge", 0.3946, 0.1128, 0.3873], ["Si", 0.118, 0.8767, 0.3846], ["Ge", 0.3976, 0.6106, 0.3849], ["Si", 0.6278, 0.3618, 0.3829], ["Ge", 0.9119, 0.1058, 0.3829], ["Si", 0.6238, 0.875, 0.3756], ["Ge", 0.8965, 0.6105, 0.3807], ["Si", 0.0015, 0.246, 0.3377], ["Ge", 0.2474, 0.0037, 0.3422], ["Si", 0.0052, 0.7507, 0.3389], ["Ge", 0.2493, 0.4989, 0.3415], ["Si", 0.5021, 0.2465, 0.3399], ["Ge", 0.7581, 0.0089, 0.3391], ["Si", 0.5011, 0.744, 0.3377], ["Ge", 0.7431, 0.4989, 0.34], ["Si", 0.1223, 0.125, 0.2966], ["Ge", 0.3778, 0.375, 0.2966], ["Si", 0.1223, 0.625, 0.2966], ["Ge", 0.3778, 0.875, 0.2966], ["Si", 0.6223, 0.125, 0.2966], ["Ge", 0.8778, 0.375, 0.2966], ["Si", 0.6223, 0.625, 0.2966], ["Ge", 0.8778, 0.875, 0.2966], ["Si", 0.0027, 0.0, 0.2542], ["Ge", 0.2472, 0.25, 0.2542], ["Si", 0.0027, 0.5, 0.2542], ["Ge", 0.2472, 0.75, 0.2542], ["Si", 0.5027, 0.0, 0.2542], ["Ge", 0.7472, 0.25, 0.2542], ["Si", 0.5027, 0.5, 0.2542], ["Ge", 0.7472, 0.75, 0.2542], ["Si", 0.1223, 0.375, 0.2118], ["Ge", 0.3778, 0.125, 0.2118], ["Si", 0.1223, 0.875, 0.2118], ["Ge", 0.3778, 0.625, 0.2118], ["Si", 0.6223, 0.375, 0.2118], ["Ge", 0.8778, 0.125, 0.2118], ["Si", 0.6223, 0.875, 0.2118], ["Ge", 0.8778, 0.625, 0.2118], ["Si", 0.0027, 0.25, 0.1695], ["Ge", 0.2472, 0.0, 0.1695], ["Si", 0.0027, 0.75, 0.1695], ["Ge", 0.2472, 0.5, 0.1695], ["Si", 0.5027, 0.25, 0.1695], ["Ge", 0.7472, 0.0, 0.1695], ["Si", 0.5027, 0.75, 0.1695], ["Ge", 0.7472, 0.5, 0.1695], ["Si", 0.1223, 0.125, 0.1271], ["Ge", 0.3778, 0.375, 0.1271], ["Si", 0.1223, 0.625, 0.1271], ["Ge", 0.3778, 0.875, 0.1271], ["Si", 0.6223, 0.125, 0.1271], ["Ge", 0.8778, 0.375, 0.1271], ["Si", 0.6223, 0.625, 0.1271], ["Ge", 0.8778, 0.875, 0.1271], ["Si", 0.0035, 0.0031, 0.0851], ["Ge", 0.2416, 0.2539, 0.0859], ["Si", 0.9985, 0.5046, 0.0823], ["Ge", 0.2452, 0.7485, 0.0835], ["Si", 0.4976, 0.0078, 0.0867], ["Ge", 0.7481, 0.2463, 0.0834], ["Si", 0.503, 0.5, 0.0821], ["Ge", 0.7432, 0.7505, 0.0833], ["Si", 0.118, 0.3726, 0.0419], ["Ge", 0.3698, 0.1267, 0.0443], ["Si", 0.1067, 0.8692, 0.0417], ["Ge", 0.3857, 0.6376, 0.0393], ["Si", 0.609, 0.3548, 0.0388], ["Ge", 0.8989, 0.1374, 0.0409], ["Si", 0.6129, 0.8846, 0.0453], ["Ge", 0.8697, 0.6316, 0.0358], ["Si", 0.9946, 0.2748, 0.9883], ["Ge", 0.2595, 0.976, 0.006], ["Si", 0.9557, 0.7954, 0.9947], ["Ge", 0.2557, 0.4976, 0.0041], ["Si", 0.4404, 0.265, 0.9946], ["Ge", 0.7555, 0.0051, 0.0096], ["Si", 0.4827, 0.7925, 0.9984], ["Ge", 0.7636, 0.4559, 0.0008], ["Ga", 0.4658, 0.5208, 0.6138], ["Ga", 0.1774, 0.9426, 0.5305], ["O", 0.7452, 0.9681, 0.7364], ["Ga", 0.7773, 0.8184, 0.7549], ["O", 0.2716, 0.3441, 0.8968], ["O", 0.2758, 0.3128, 0.5606], ["O", 0.4253, 0.9336, 0.6511], ["O", 0.7239, 0.6932, 0.7234], ["Ga", 0.8816, 0.3388, 0.5584], ["Ga", 0.7107, 0.851, 0.5773], ["Ga", 0.564, 0.6251, 0.8532], ["O", 0.9726, 0.6946, 0.8546], ["O", 0.3832, 0.3776, 0.6352], ["O", 0.2206, 0.271, 0.8183], ["O", 0.0033, 0.099, 0.7997], ["O", 0.3435, 0.9884, 0.5227], ["N", 0.8792, 0.3649, 0.4444], ["O", 0.0331, 0.3309, 0.5328], ["Ga", 0.6229, 0.2164, 0.8357], ["Ta", 0.3197, 0.1708, 0.5323], ["Ta", 0.0348, 0.5425, 0.8173], ["O", 0.2064, 0.3275, 0.7077], ["Ta", 0.7206, 0.1378, 0.5975], ["Ta", 0.1224, 0.4436, 0.9169], ["O", 0.5737, 0.146, 0.6464], ["N", 0.5308, 0.4695, 0.4795], ["Ta", 0.1117, 0.6497, 0.4974], ["Ga", 0.6835, 0.3032, 0.7451], ["O", 0.0934, 0.916, 0.8388], ["Ta", 0.7427, 0.2246, 0.9363], ["Ga", 0.0834, 0.801, 0.7365], ["Ga", 0.3378, 0.9196, 0.7482], ["O", 0.017, 0.7074, 0.6133], ["Ta", 0.3518, 0.3798, 0.8467], ["Ga", 0.4256, 0.9517, 0.5937], ["N", 0.5987, 0.5496, 0.646], ["O", 0.391, 0.1188, 0.5877], ["O", 0.2273, 0.7255, 0.466], ["Ga", 0.485, 0.8768, 0.5077], ["O", 0.7042, 0.5315, 0.8606], ["O", 0.9456, 0.8811, 0.7592], ["Ta", 0.2354, 0.1798, 0.9273], ["Ga", 0.4844, 0.0785, 0.6886], ["O", 0.9006, 0.2069, 0.9508], ["O", 0.6665, 0.3475, 0.8013], ["Ga", 0.7517, 0.5589, 0.6259], ["Ga", 0.6723, 0.8006, 0.9225], ["O", 0.149, 0.7821, 0.5424], ["O", 0.1967, 0.1598, 0.756], ["O", 0.1541, 0.5305, 0.6417], ["O", 0.3163, 0.1034, 0.6815], ["O", 0.3622, 0.3721, 0.4351], ["O", 0.7718, 0.7021, 0.5929], ["O", 0.3753, 0.3933, 0.9909], ["Ga", 0.171, 0.4234, 0.5403], ["O", 0.7843, 0.8826, 0.5278], ["O", 0.6777, 0.1086, 0.972], ["O", 0.3273, 0.6984, 0.8263], ["Ga", 0.9505, 0.6882, 0.9107], ["O", 0.9324, 0.6557, 0.5205], ["O", 0.0033, 0.7746, 0.4662], ["O", 0.3474, 0.755, 0.7491], ["O", 0.8609, 0.4821, 0.5891], ["O", 0.8705, 0.5476, 0.6679], ["O", 0.1094, 0.5708, 0.5597], ["Ta", 0.2481, 0.9261, 0.6578], ["Ga", 0.6778, 0.9143, 0.8486], ["N", 0.1934, 0.5382, 0.9535], ["Ta", 0.5811, 0.3643, 0.5258], ["O", 0.4347, 0.7275, 0.5167], ["O", 0.4471, 0.5094, 0.8619], ["O", 0.8634, 0.9384, 0.4542], ["O", 0.7861, 0.6758, 0.9229], ["O", 0.7064, 0.1677, 0.4547], ["Ga", 0.8489, 0.5773, 0.7244], ["O", 0.9572, 0.5163, 0.9145], ["O", 0.2182, 0.2108, 0.482], ["O", 0.9157, 0.3984, 0.9952], ["O", 0.5014, 0.4861, 0.5585], ["O", 0.7172, 0.4514, 0.7242], ["N", 0.1396, 0.0982, 0.5538], ["Ta", 0.1613, 0.096, 0.8156], ["N", 0.1096, 0.2859, 0.9486], ["O", 0.3916, 0.8751, 0.4393], ["O", 0.5615, 0.1956, 0.7308], ["O", 0.5876, 0.7783, 0.8706], ["O", 0.3717, 0.8791, 0.9839], ["O", 0.2589, 0.5276, 0.507], ["Ga", 0.0555, 0.1473, 0.6024], ["O", 0.0039, 0.6747, 0.7126], ["N", 0.1921, 0.9225, 0.716], ["O", 0.548, 0.8874, 0.565], ["O", 0.5589, 0.6401, 0.797], ["Ga", 0.4227, 0.5721, 0.5094], ["N", 0.718, 0.3971, 0.9468], ["O", 0.2703, 0.8769, 0.5962], ["O", 0.487, 0.9798, 0.7353], ["O", 0.0964, 0.4613, 0.7728], ["Ta", 0.1507, 0.1528, 0.6972], ["O", 0.9924, 0.1188, 0.7111], ["Ta", 0.7542, 0.0467, 0.4901], ["O", 0.7164, 0.2141, 0.8804], ["O", 0.7394, 0.9785, 0.6128], ["O", 0.4645, 0.2593, 0.844], ["Ga", 0.0562, 0.1678, 0.5072], ["O", 0.7214, 0.7087, 0.4618], ["O", 0.7456, 0.3571, 0.526], ["Ga", 0.6028, 0.5643, 0.7024], ["Ga", 0.2218, 0.3872, 0.6537], ["Ga", 0.9231, 0.6317, 0.574], ["Ga", 0.0242, 0.6152, 0.661], ["O", 0.0223, 0.7652, 0.9517], ["Ga", 0.7821, 0.5093, 0.9106], ["Ga", 0.2125, 0.3434, 0.7653], ["O", 0.8995, 0.1297, 0.5033], ["O", 0.4603, 0.553, 0.7272], ["Ta", 0.4038, 0.6193, 0.7775], ["O", 0.7888, 0.8399, 0.813], ["O", 0.095, 0.9879, 0.4807], ["Ga", 0.4671, 0.2433, 0.6166], ["O", 0.6921, 0.103, 0.5432], ["O", 0.126, 0.2517, 0.6432], ["N", 0.8837, 0.2001, 0.5958], ["O", 0.7313, 0.9397, 0.9], ["O", 0.4704, 0.2316, 0.5142], ["O", 0.096, 0.7238, 0.7897], ["Ga", 0.9624, 0.8285, 0.8187], ["O", 0.1527, 0.505, 0.8572], ["O", 0.868, 0.573, 0.7811], ["Ga", 0.8442, 0.7694, 0.4917], ["O", 0.1962, 0.7611, 0.6546], ["O", 0.3981, 0.1995, 0.9504], ["O", 0.3425, 0.6243, 0.5991], ["O", 0.779, 0.177, 0.7623], ["O", 0.2024, 0.0475, 0.9601], ["O", 0.1967, 0.1149, 0.8742], ["O", 0.8423, 0.8857, 0.9836], ["O", 0.2792, 0.9649, 0.7998], ["O", 0.335, 0.4522, 0.7895], ["Ta", 0.1973, 0.7035, 0.5973], ["Ga", 0.2164, 0.8125, 0.8221], ["Ga", 0.6281, 0.0629, 0.7595], ["N", 0.5854, 0.9671, 0.4733], ["Ga", 0.8981, 0.0634, 0.7531], ["O", 0.6201, 0.0515, 0.8175], ["O", 0.5632, 0.7516, 0.9598], ["O", 0.6005, 0.284, 0.5856], ["Ga", 0.7768, 0.4671, 0.8147], ["O", 0.0553, 0.5287, 0.4624], ["O", 0.9251, 0.4285, 0.8371], ["O", 0.1182, 0.0316, 0.6438]]}, "definitions": "The barrier for holes is the channel's valence edge less the insulator's, and that for electrons is the insulator's conduction edge less the channel's. By our own rule, the glass's valence edge passes over one filled level for every 20 anions, which in oxides usually puts it 0.2 to 0.7 eV under the highest, and with nitrogen can put it further. Its conduction edge passes over up to as many empty levels that are spread over fewer than ten atoms.", "run_times": ["r²SCAN and HSE06 on the channel's crystal in our DFT code (8 atoms): 40 s on 16 vCPUs (AMD EPYC).", "melt, quench and vibrations of the glass with PET-MAD, 6 runs (117 atoms): 1,691 to 1,988 s each on 4 vCPUs (AMD EPYC, Intel Xeon).", "r²SCAN relaxation of the glass in our DFT code, 6 runs (117 atoms): 135 to 713 s each on 16 vCPUs (AMD EPYC, Intel Xeon).", "levels of the glass in our DFT code, once with HSE06 and twice with dielectric-dependent PBE0, 6 runs (117 atoms): 462 to 620 s each on 16 vCPUs (AMD EPYC, Intel Xeon).", "melt and quench of the insulator on the channel with PET-MAD, 10 runs (239 atoms): 465 to 1,227 s each on 16 vCPUs (AMD EPYC, Intel Xeon).", "r²SCAN relaxation of the stack in our DFT code, 10 runs (239 atoms): 281 to 598 s each on 16 vCPUs (AMD EPYC, Intel Xeon)."]}